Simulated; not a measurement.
{"formula": "SnN2F2", "space_group": "Cm", "property": "Mössbauer parameters", "of": {"nucleus": "119Sn"}, "method": {"name": "r²SCAN+rVV10", "program": "dft", "known_error": "In our tests its isomer shifts missed 27 measured ones by 0.12 mm/s on average, and its splittings were typically a quarter off, and too large for tin(II)."}, "notes": ["The parameters are for atoms at rest. Velocities are for the γ ray of 23.87 keV. The splitting has the sign of eQVzz, for the excited level's tabulated quadrupole moment Q of −132 mb (Stone, IAEA, INDC(NDS)-0833, 2021).", "The isomer shift is against CaSnO₃ or SnO₂, from the density at the nucleus by a straight line that is fitted to the measured shifts of 27 sites. How well it ranks similar crystals hasn't been tested.", "Spin–orbit coupling is left out, which can move the gradients at and beside Sn. In our tests it moved some heavy elements' by next to nothing, and Bi's in Bi₂Se₃ by over half.", "The remaining notes are on the crystal's structure and ground state.", "The gap in r²SCAN+rVV10 is typically 20 to 30% too narrow, by our tests."], "structure": {"cell": {"a": 7.47, "b": 3.851, "c": 7.587, "beta": 118.95}, "sites": [["Sn", "2a", 0, 0, 0], ["N", "2a", 0.0167, 0, 0.5605], ["N", "2a", 0.0981, 0, 0.4734], ["F", "2a", 0.3113, 0, 0.1459], ["F", "2a", 0.5353, 0, 0.8732]], "relaxed_in": "r²SCAN+rVV10", "starting_structure": "a calculated one from the Alexandria database"}, "values": {"sites": {"Sn": {"isomer_shift_mm_per_s": 3.87, "quadrupole_splitting_mm_per_s": 2.02, "Vzz_1e21_V_per_m2": -22.4, "asymmetry": 0.73, "Vzz_axis": "at 14° to its shortest bond (to F)"}}}, "ground_state": {"method": "r²SCAN+rVV10", "program": "dft", "energy_above_hull_meV_per_atom": 145, "magnetic_order": "none"}, "notes_on_the_results": {"notes": ["By Löwdin's projections, Sn's valence shell holds 1.86 s and 1.01 p electrons, of which the p orbital along the axis of Vzz holds 0.42 electrons, and the two across it 0.29 each on average. These counts move charge from anions to cations, so they compare only between sites with like neighbours, and to about 0.03 electron. In our tests an imbalance of under 0.2 electron followed the gradient poorly. In a few test crystals an s electron was worth about +3.6 mm/s of shift, and a p electron −0.4.", "The remaining notes are on the crystal's structure and ground state.", "The crystal's relaxation began in space group P1 with 5 atoms in the primitive cell, and ended within 0.03 Å of the higher symmetry of space group Cm."]}, "run_times": {"this_property": ["r²SCAN+rVV10 single point with electric field gradients (5 atoms, 450 k-points): 30 s on 4 vCPUs (AMD EPYC).", "r²SCAN+rVV10 single point (5 atoms, 450 k-points): 26 s on 4 vCPUs (AMD EPYC).", "Together these used 3.7 vCPU-minutes."]}}